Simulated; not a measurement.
{"material": "amorphous SiO₂/largely crystalline HfO₂ with an oxide layer of 50% Dy and 50% P", "family": "dipole layers between amorphous silica and largely crystalline hafnia", "design": {"dopant": "Dy", "codopant": "P", "share": 50}, "added_cations_1e14_per_cm2": {"Dy": 3.63, "P": 3.63}, "method": "Learned potentials made this structure. NEP89 quenched the two films, and PET-MAD relaxed them, and then, with every mass set to 25 u, melted the middle of the stack at 5000 K, held it at 3200 K for 4.5 ps, cooled it to 1400 K in 9 ps and then to 100 K, and relaxed it. r²SCAN in our DFT code at 500 eV (PAW, Γ point, dipole correction) then relaxed it for up to 12 steps, towards 0.12 eV/Å. Atoms tagged 0 stayed where the potentials put them, and those tagged 2 moved as one body. The undoped stacks' and crystalline oxides' values were calculated beforehand in our DFT code, with the same PAW files. A threshold shift is the vacuum step of a blank, which is the same stack with a layer of HfO₂, less this stack's. The learned potential is poor for open 4f shells, so it melted Y in place of Dy, and only the DFT relaxation tells the two apart. There Dy is trivalent, with its 4f electrons held in the core, so their levels are left out of the gap. In trials with P alone, no chain of bonds joined the silica to the hafnia in 3 of 16 cells. The shift of such a cell is that of two separate faces with the oxide between them, and not of a bonded gate stack.", "check_against_measurements": "This method missed its check: for six elements, differences between mean shifts were 0.32 V off, where 0.25 was allowed and predicting no change gives 0.44. That supports a large change's direction, and not its size. The other quantities are unchecked. Measured with Dy alone, in other stacks: about −0.25 V from a 1 nm cap, of which an unknown share reached the interface (Van Elshocht et al., Journal of Vacuum Science and Technology B 27, 209, 2009). No measured shift was compared for P.", "limits": "There is no silicon channel, gate metal or fixed charge, and the layer was put at the interface by hand. The potentials have no explicit long-range electrostatics. PET-MAD's energies favour large dipoles more than r²SCAN's do, so it probably exaggerates differences between layers. The slab's free faces can set its gap. The melt's height is fixed by an assumed volume for each oxide, which the added thickness mostly repeats.", "note": "This is one small glass. Its step scatters from glass to glass by 0.6 to 1.2 V, depending on the layer, so only the mean of many is a prediction. A state's shares are as our DFT code divides it among the atoms, and another division would give other shares.", "caution": "Some of these results are doubtful; see the notes after them.", "zero_of_the_shifts": "The blank only adds HfO₂ to HfO₂, which should shift nothing, yet its vacuum step lies 0.26 ± 0.05 V from that of the stack with no layer, for an unknown cause. So the zero of these shifts is unsure by about that much, and those from the blank were mostly more negative than the measured ones. This layer's mean shift is negative from the blank and positive from the stack with no layer, so the calculation doesn't show which way it moves a threshold.", "threshold_shift_of_all_cells_V": {"mean": -0.204, "standard_error": 0.08, "cells": 128, "mean_from_the_stack_with_no_layer": 0.061}, "r2SCAN": {"vacuum_step_hafnia_less_silica_eV": -1.361, "slab_gap_eV": 4.407, "highest_filled_state_shares": {"O": 0.94, "Si": 0.04, "Hf": 0.0, "P": 0.0, "Dy": 0.02}, "lowest_empty_state_shares": {"O": 0.4, "Si": 0.0, "Hf": 0.6, "P": 0.0, "Dy": 0.0}, "threshold_shift_V": -0.261, "largest_force_left_eV_per_angstrom": 0.197, "dopants": {"Dy": {"effective_coordination_number": 4.96, "oxygen_bond_angstrom": 2.28, "share_of_its_oxygens_on_Si": 0.23, "share_of_its_oxygens_on_Hf": 0.5}, "P": {"effective_coordination_number": 3.92, "oxygen_bond_angstrom": 1.545, "share_of_its_oxygens_on_Si": 0.0, "share_of_its_oxygens_on_Hf": 0.62}}, "Si_O_Si_bridges": 46, "oxygens_on_one_Si": 4, "O_O_bonds": 0}, "structure_from_the_learned_potentials": {"cell_angstrom": [10.5, 10.5, 30.0], "elements": "O Si O Si O O O Si Si Si Si O O O O O O O Si O O O O O O O O Si Si O O O Si Si Si Si O O O O O Si O Si Si O O Si O O O Si Si Si O O Si O O O O O O O O O O Si Si O O Si O O O O Hf O Hf O Hf O O O O O O O Hf O O O O Hf O Hf Hf Hf Hf Hf O O O O O O O O Hf Hf O O O O O O O O Hf Hf O O Hf O Hf O O Hf O Hf O Hf O O Hf O Hf O Hf Hf O Hf O O O P Dy O O Dy O O Dy O O O O P O P P O O O O O Dy O", "tags": "111000110111011110001100110111010010110011110001111000000001000001000001122112111111121221121221221122221211112111222112122222222112112122121122111111111111111111111111", "positions_angstrom": [[6.257, 2.819, 9.531], [3.189, 2.174, 12.295], [6.677, 10.412, 12.322], [8.991, 2.382, 6.493], [5.299, 9.043, 7.392], [9.316, 6.219, 5.407], [3.515, 8.873, 11.803], [7.95, 0.782, 11.907], [4.609, 7.704, 7.975], [2.116, 5.045, 11.515], [7.49, 3.771, 12.804], [1.854, 10.384, 10.388], [9.418, 9.768, 7.754], [2.462, 0.755, 12.739], [7.03, 5.398, 9.766], [8.064, 2.52, 20.248], [4.5, 4.867, 9.752], [3.86, 3.095, 8.28], [1.38, 1.75, 6.852], [6.755, 5.609, 5.399], [2.494, 3.737, 12.433], [4.416, 7.657, 9.601], [10.026, 8.776, 5.406], [5.055, 3.831, 6.14], [6.822, 4.146, 14.19], [8.22, 1.219, 10.349], [8.08, 2.36, 7.847], [4.223, 7.51, 11.23], [9.654, 5.873, 11.669], [9.224, 7.457, 12.118], [10.437, 7.407, 7.605], [8.04, 2.239, 12.66], [5.292, 5.45, 6.073], [2.692, 6.386, 6.424], [2.704, 0.965, 9.55], [8.342, 5.941, 9.033], [3.266, 6.205, 11.73], [9.575, 5.688, 10.053], [0.071, 2.704, 6.765], [8.96, 0.892, 5.788], [1.991, 4.575, 9.956], [2.244, 9.874, 11.883], [0.708, 5.651, 12.037], [10.035, 8.871, 11.656], [9.948, 10.167, 6.256], [8.339, 5.241, 7.592], [8.464, 3.611, 5.574], [7.324, 1.678, 9.092], [8.677, 4.843, 12.41], [0.975, 8.978, 12.36], [4.461, 2.413, 13.201], [4.161, 2.634, 6.758], [5.199, 0.071, 7.907], [8.218, 5.172, 5.973], [0.951, 0.298, 6.254], [2.693, 2.35, 6.086], [10.4, 7.28, 5.974], [2.547, 5.174, 7.517], [3.906, 0.121, 8.885], [10.215, 8.732, 10.052], [8.208, 7.57, 8.874], [5.4, 6.366, 7.44], [3.919, 6.022, 5.39], [6.625, 0.3, 8.615], [1.715, 1.569, 8.415], [3.284, 2.026, 10.654], [4.995, 1.237, 6.781], [9.597, 8.398, 8.604], [3.162, 4.442, 8.845], [3.12, 7.67, 7.318], [1.366, 6.71, 5.572], [5.959, 4.277, 10.161], [5.488, 0.782, 18.85], [1.832, 9.721, 24.606], [1.832, 6.223, 24.61], [2.83, 6.0, 20.282], [4.053, 4.468, 20.542], [1.83, 2.72, 24.606], [6.496, 9.493, 19.212], [7.791, 4.578, 18.888], [4.09, 0.953, 20.438], [0.12, 9.674, 20.952], [4.888, 2.72, 17.352], [5.331, 6.166, 21.018], [7.961, 10.415, 17.891], [4.237, 4.473, 22.597], [7.778, 7.9, 18.93], [9.486, 4.479, 22.595], [2.982, 7.972, 24.182], [5.388, 9.778, 20.959], [2.874, 9.816, 20.835], [9.49, 7.971, 22.597], [2.822, 2.797, 20.568], [2.979, 0.971, 24.179], [6.757, 0.974, 22.793], [9.53, 9.261, 16.889], [0.396, 9.721, 23.077], [5.647, 6.223, 23.081], [3.799, 7.891, 20.543], [9.192, 7.936, 20.444], [9.483, 0.978, 22.594], [1.512, 4.473, 22.792], [9.523, 9.725, 24.545], [9.521, 2.725, 24.546], [5.27, 4.618, 18.978], [9.524, 6.223, 24.552], [1.792, 7.3, 16.674], [0.052, 6.306, 20.741], [1.424, 9.813, 19.346], [9.248, 4.498, 20.373], [6.761, 4.474, 22.791], [0.193, 4.325, 18.931], [0.102, 2.733, 20.959], [2.451, 8.147, 19.065], [4.233, 0.972, 22.596], [7.084, 6.222, 24.609], [4.274, 9.724, 24.554], [7.744, 2.322, 17.349], [6.492, 2.966, 18.886], [8.228, 0.973, 24.178], [8.074, 9.834, 20.533], [4.274, 6.22, 24.55], [8.233, 7.972, 24.181], [1.516, 7.972, 22.79], [2.979, 4.47, 24.18], [7.08, 2.725, 24.608], [6.764, 7.971, 22.792], [5.643, 2.724, 23.08], [7.082, 9.721, 24.607], [9.254, 0.972, 20.542], [3.814, 4.418, 15.776], [5.644, 9.722, 23.081], [0.084, 1.021, 19.013], [2.725, 0.91, 18.827], [0.394, 2.723, 23.077], [8.054, 6.208, 20.748], [8.231, 4.473, 24.18], [1.508, 0.972, 22.79], [1.339, 2.646, 19.223], [0.396, 6.224, 23.081], [5.397, 2.691, 20.811], [6.588, 6.24, 19.245], [4.238, 7.978, 22.599], [4.27, 2.722, 24.549], [10.27, 8.289, 18.689], [6.478, 7.844, 16.304], [4.762, 4.421, 13.829], [5.801, 9.015, 17.065], [2.634, 3.846, 17.949], [1.321, 6.332, 18.666], [0.306, 8.731, 15.329], [8.008, 8.222, 16.023], [6.974, 8.454, 13.124], [6.18, 4.096, 11.774], [9.137, 10.114, 12.18], [5.631, 7.324, 11.969], [6.458, 0.732, 15.896], [3.552, 3.305, 16.786], [6.396, 6.552, 17.095], [7.736, 0.959, 16.674], [1.658, 8.727, 16.141], [5.903, 7.731, 14.88], [1.127, 9.767, 17.245], [2.913, 2.069, 16.146], [2.931, 9.361, 15.622], [9.009, 0.545, 15.9], [4.355, 0.444, 16.709], [5.224, 7.89, 19.218]]}, "structure_after_r2SCAN": {"cell_angstrom": [10.5, 10.5, 30.0], "elements": "O Si O Si O O O Si Si Si Si O O O O O O O Si O O O O O O O O Si Si O O O Si Si Si Si O O O O O Si O Si Si O O Si O O O Si Si Si O O Si O O O O O O O O O O Si Si O O Si O O O O Hf O Hf O Hf O O O O O O O Hf O O O O Hf O Hf Hf Hf Hf Hf O O O O O O O O Hf Hf O O O O O O O O Hf Hf O O Hf O Hf O O Hf O Hf O Hf O O Hf O Hf O Hf Hf O Hf O O O P Dy O O Dy O O Dy O O O O P O P P O O O O O Dy O", "tags": "111000110111011110001100110111010010110011110001111000000001000001000001122112111111121221121221221122221211112111222112122222222112112122121122111111111111111111111111", "positions_angstrom": [[6.26, 2.814, 9.54], [3.178, 2.196, 12.287], [6.595, 10.374, 12.163], [8.991, 2.382, 6.493], [5.299, 9.043, 7.392], [9.316, 6.219, 5.407], [3.496, 8.78, 11.814], [7.9, 0.741, 11.856], [4.609, 7.704, 7.975], [2.09, 5.0, 11.52], [7.49, 3.732, 12.787], [1.875, 10.367, 10.396], [9.418, 9.768, 7.754], [2.574, 0.704, 12.744], [7.025, 5.396, 9.741], [7.487, 2.013, 19.546], [4.506, 4.86, 9.742], [3.86, 3.095, 8.28], [1.38, 1.75, 6.852], [6.755, 5.609, 5.399], [2.305, 3.645, 12.383], [4.298, 7.63, 9.562], [10.026, 8.776, 5.406], [5.055, 3.831, 6.14], [6.847, 4.14, 14.176], [8.248, 1.22, 10.326], [8.08, 2.36, 7.847], [4.203, 7.443, 11.183], [9.652, 5.839, 11.647], [9.187, 7.416, 12.054], [10.437, 7.407, 7.605], [7.98, 2.178, 12.651], [5.292, 5.45, 6.073], [2.692, 6.386, 6.424], [2.705, 0.962, 9.555], [8.342, 5.941, 9.033], [3.306, 6.111, 11.753], [9.581, 5.656, 10.028], [0.071, 2.704, 6.765], [8.96, 0.892, 5.788], [1.989, 4.588, 9.942], [2.266, 9.837, 11.883], [0.711, 5.689, 12.014], [10.011, 8.837, 11.648], [9.948, 10.167, 6.256], [8.339, 5.241, 7.592], [8.464, 3.611, 5.574], [7.326, 1.678, 9.09], [8.714, 4.759, 12.369], [0.948, 8.998, 12.34], [4.444, 2.577, 13.141], [4.161, 2.634, 6.758], [5.199, 0.071, 7.907], [8.218, 5.172, 5.973], [0.951, 0.298, 6.254], [2.693, 2.35, 6.086], [10.4, 7.28, 5.974], [2.547, 5.174, 7.517], [3.906, 0.121, 8.885], [10.226, 8.721, 10.044], [8.208, 7.57, 8.874], [5.4, 6.366, 7.44], [3.919, 6.022, 5.39], [6.625, 0.3, 8.615], [1.715, 1.569, 8.415], [3.275, 2.029, 10.645], [4.995, 1.237, 6.781], [9.597, 8.398, 8.604], [3.162, 4.442, 8.845], [3.12, 7.67, 7.318], [1.366, 6.71, 5.572], [5.963, 4.278, 10.157], [4.896, 0.281, 18.138], [1.242, 9.24, 23.906], [1.243, 5.742, 23.911], [2.25, 5.53, 19.6], [3.455, 3.982, 19.834], [1.24, 2.239, 23.907], [5.913, 9.015, 18.521], [7.238, 4.095, 18.22], [3.517, 0.475, 19.737], [-0.457, 9.192, 20.256], [4.309, 2.258, 16.741], [4.741, 5.678, 20.327], [7.38, 9.955, 17.206], [3.647, 3.992, 21.897], [7.223, 7.426, 18.223], [8.896, 3.997, 21.896], [2.392, 7.49, 23.482], [4.806, 9.297, 20.258], [2.294, 9.351, 20.138], [8.9, 7.49, 21.898], [2.236, 2.29, 19.896], [2.389, 0.49, 23.48], [6.168, 0.492, 22.094], [8.961, 8.8, 16.276], [-0.194, 9.24, 22.377], [5.057, 5.741, 22.382], [3.231, 7.408, 19.85], [8.624, 7.46, 19.754], [8.893, 0.496, 21.894], [0.922, 3.992, 22.092], [8.933, 9.244, 23.845], [8.931, 2.244, 23.847], [4.722, 4.151, 18.306], [8.935, 5.742, 23.853], [1.235, 6.859, 15.968], [-0.517, 5.824, 20.016], [0.868, 9.33, 18.662], [8.694, 4.025, 19.677], [6.172, 3.993, 22.091], [-0.381, 3.834, 18.232], [-0.477, 2.247, 20.252], [1.891, 7.667, 18.368], [3.643, 0.491, 21.897], [6.494, 5.741, 23.91], [3.684, 9.242, 23.855], [7.133, 1.843, 16.627], [5.935, 2.496, 18.21], [7.638, 0.492, 23.479], [7.497, 9.353, 19.831], [3.684, 5.739, 23.85], [7.643, 7.491, 23.481], [0.927, 7.491, 22.091], [2.389, 3.989, 23.481], [6.49, 2.244, 23.908], [6.174, 7.49, 22.093], [5.053, 2.243, 22.381], [6.493, 9.24, 23.908], [8.683, 0.481, 19.85], [3.401, 4.222, 15.408], [5.055, 9.24, 22.382], [-0.488, 0.528, 18.313], [2.169, 0.434, 18.096], [-0.196, 2.242, 22.378], [7.485, 5.74, 20.078], [7.641, 3.992, 23.48], [0.918, 0.491, 22.09], [0.764, 2.165, 18.537], [-0.194, 5.742, 22.381], [4.814, 2.21, 20.101], [6.03, 5.756, 18.596], [3.649, 7.497, 21.9], [3.68, 2.241, 23.849], [9.716, 7.818, 18.005], [5.896, 7.337, 15.675], [4.826, 4.632, 13.797], [5.223, 8.508, 16.403], [2.119, 3.47, 17.421], [0.782, 5.83, 17.956], [-0.318, 8.266, 14.681], [7.411, 7.795, 15.318], [6.896, 8.418, 12.966], [6.199, 4.126, 11.768], [9.055, 10.046, 12.144], [5.705, 7.287, 11.695], [5.833, 0.219, 15.228], [3.03, 2.995, 16.21], [5.866, 6.029, 16.44], [7.123, 0.476, 15.973], [1.07, 8.28, 15.45], [5.34, 7.132, 14.263], [0.545, 9.316, 16.558], [2.327, 1.847, 15.489], [2.322, 8.95, 14.926], [8.378, 0.043, 15.177], [3.69, 0.104, 16.027], [4.666, 7.395, 18.54]]}, "notes_on_the_results": {"known_limit": "Where our DFT code holds a lanthanide's 4f shell in the core, it uses pslibrary's PAW files with an added f projector. That projector was set by agreement with VASP, so a repeat in VASP isn't wholly independent. "}, "run_times": ["melt and quench of 2 cells with the learned potential PET-MAD, 64 runs (168 atoms): 2,572 to 6,268 s each on 4 vCPUs (AMD EPYC, Intel Xeon).", "r²SCAN relaxation in our DFT code, 128 runs (168 atoms): 143 to 1,090 s each on 16 vCPUs (AMD EPYC, Intel Xeon).", "HSE06 single point in our DFT code, 4 runs (168 atoms): 658 to 1,428 s each on 16 vCPUs (AMD EPYC, Intel Xeon)."]}